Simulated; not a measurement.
{"step": "Al(C2H5)3* → Al(C2H5)2* + C2H5*", "face": "Ni₂Al₃(10-11)", "about": "Part of a network of reactions for the thermal atomic layer deposition of Ni2Al3 on itself. The slab was cut from the crystal at rev-vdW-DF2's lattice (a = 4.023, c = 4.895 Å), and is 8.5 Å thick, with its lowest 56% of atoms held and Al outermost. In rev-vdW-DF2 it had the lowest surface energy of 27 endings of 9 low-index faces that aren't polar, each in its smallest cell, at chemical potentials midway between those of the film's equilibria with its two neighbouring solids. In rev-vdW-DF2's tests of this slab with Cl, CO and an adatom, a finer k-mesh than the energies' moved an energy of adsorption by up to 0.01 eV (0.9%), a wider cell (where the site was the same) by 0.01 eV (0.9%), and more held layers by 0.04 eV (2.9%), where the percentages are of those energies' mean size.", "method": "Plane-wave PAW DFT in our DFT code. rev-vdW-DF2 made the structures and vibrations, from starts that learned potentials proposed, and r²SCAN+rVV10, optB88-vdW and RPBE are single points on those structures. optB88-vdW is close kin to rev-vdW-DF2, so their agreement shows little, and RPBE has no dispersion, so it binds large fragments too weakly. A star marks what is adsorbed. Each fragment is alone in its cell on a clean face, where a film that grows is crowded and rough. Energies are electronic, with no zero-point energy unless they say so. The slab is Al60Ni30, with its lowest 50 atoms held, in a cell of 1.21 nm² by 27.5 Å, with a dipole correction. Its k-mesh is 2×2 shifted for structures and 3×3 for energies, which are extrapolated from a Gaussian smearing of 0.2 eV. Each energy had a search for lower electronic states. rev-vdW-DF2's also tested for a magnet, and the other methods have spin only where it found one. Wavenumbers are with the slab held still, so by the reduced mass the stretch of a bond to one of its atoms is too low, by up to about half where that atom is much the lighter. Reactants and products are each at their lowest found, and apart, from runs that aren't among those timed here. For a metal complex that any cycle doses, a whole silane, H2, O2, O3 and N2O, that is only among the forms in which it lands from the gas. Free molecules and solids were relaxed in rev-vdW-DF2 too, in cells and meshes of their own, and each method has one cutoff for them and the slab. Atoms count as bonded within 1.22 times the sum of their covalent radii plus 0.1 Å, and hollows of different stacking aren't told apart.", "search": "The learned potential PET-MAD began 18 scans and 40 guesses with the bonds half made, and refined the lowest, which it also tried at 24 other places. Another learned potential climbed from 32 copies of the lowest tops. DFT tried 2 of the lowest paths, and a lower one may exist. Moves between sites and conformers are taken to be faster than the step. One calculator jumped between all these structures, which is the likely cause of any warning on its trajectory's energy.", "known_errors": ["Against 15 barriers of small molecules on Ru, Rh, Ir and NiAl, derived from measurements (three are those of functionals that match molecular beams, one of them RPBE), the mean absolute error was 0.41 eV (46% of the mean size) in rev-vdW-DF2, 0.50 (55%) in r²SCAN+rVV10, 0.35 (39%) in optB88-vdW and 0.16 (18%) in RPBE. On average rev-vdW-DF2 put the 7 from the gas 0.56 eV (77%) too low, the 5 splittings on the surface 0.29 eV (31%) too low and the 3 recombinations 0.28 eV (22%) too high. In rev-vdW-DF2, 29 differences between them of over 0.2 eV (0.87 on average) were 58% off, and 86% had the right sign. So rev-vdW-DF2 missed our pass mark (0.2 eV and 25%, with differences under 50% off and 85% right in sign). RPBE met it. Trends between faces are barely tested. No measured case had a halogen, a precursor or a large ligand, or was on Mo or a silicide.", "In all 26 whole reactions that were checked against tabulated enthalpies (of metal halides, carbonyls and RuO₄), all four methods put the way from the gaseous precursor to the film too far uphill, by a mean 1.6 to 1.9 eV a molecule (47% to 57% of the mean size). Their spread doesn't show this error, and how it's shared among the steps is unknown.", "A random 162 steps were searched again on PET-MAD alone, about three times as hard and from another seed. In rev-vdW-DF2 its top was over 0.1 eV lower (about 14% of a typical barrier) in 24, and that much higher in 11. Only 10 of the lower ones were converged saddles that lead to the products, and those were at most 0.5 eV lower.", "As a test of the program alone, VASP made r²SCAN+rVV10 single points on the same structures for 1099 steps of smaller fragments without spin. Its barriers differed from our DFT code's by a mean 0.004 eV (0.6% of their mean size), and by at most 0.03."], "outcome": "On the lowest proposed path DFT found no saddle, and its start relaxed straight to the products. The top is no stationary point: DFT relaxed it with its reacting coordinates held where PET-MAD's path was highest, and with springs on any other bond within the adsorbate that was about to part.", "top_above_the_free_molecule_eV": {"rev-vdW-DF2": -1.51, "r²SCAN+rVV10": -1.59, "optB88-vdW": -1.57, "RPBE": -0.32, "range": "1.27 eV, 102% of their mean size (0.08 eV without RPBE)", "signs": "agree"}, "rates": {"about": "By transition-state theory, at kT/h over the highest in free energy of the top and the two sides, with no tunnelling, diffusion or count of equivalent paths. Where two fragments meet, a constant is per site, and is to be multiplied by both coverages. The adsorbate's atoms vibrate harmonically on a rigid slab, with imaginary modes and those under 50 cm⁻¹ raised to that, which understates the entropy of what is loosely bound.", "°C": [200, 300, 400], "backward": {"rev-vdW-DF2_zero_point_change_to_the_top_eV": 0.0, "rev-vdW-DF2_prefactor_over_the_top_at_300_°C_per_s": "1.5e+12", "log10_rate_constant_per_s": {"rev-vdW-DF2": [5.5, 6.7, 7.5], "r²SCAN+rVV10": [4.0, 5.4, 6.4], "optB88-vdW": [5.9, 7.0, 7.7], "RPBE": [4.5, 5.8, 6.8], "range": [1.9, 1.6, 1.3], "range_without_RPBE": [1.9, 1.6, 1.3]}}}, "in_rev-vdW-DF2": {"apart": {"Al(C2H5)2*": "Al to 4 Al; C to 1 Al", "C2H5*": "C to 1 Al"}, "along_the_path": {"top": {"eV_against_the_top_on_the_structures_mesh": 0.0, "parting_Al1–C9_Å": 2.77, "bonded": "Al to 4 Al; C to 1 Al"}, "after": {"eV_against_the_top_on_the_structures_mesh": -0.11, "parting_Al1–C9_Å": 3.45, "bonded": "Al to 2 Al; C to 1 Al"}}, "at_the_top": {"bonds_to_the_slab_Å": {"Al1–Al(s)": [2.69, 2.88, 2.94, 2.96], "C9–Al(s)": [2.06]}, "own_bonds_Å": {"Al1–C2": 2.01, "C2–C5": 1.53, "C9–C12": 1.53, "Al1–C16": 2.02, "C16–C19": 1.53}, "bader_charge_e": -0.61, "bader_charges_e": {"Al1": 1.61, "C2": -0.62, "C5": 0.03, "C9": -0.64, "C12": 0.02, "C16": -0.63, "C19": 0.04}, "work_function_eV": {"clean": 3.87, "with_it": 3.88}, "largest_move_of_a_slab_atom_Å": 0.48, "wavenumbers_cm-1": "37 47 55 64 71 83 93 118 122 134 167 186 215 218 228 244 263 288 413 481 540 566 577 620 865 877 897 926 927 933 977 981 988 1146 1149 1160 1185 1203 1209 1340 1354 1355 1379 1382 1389 1412 1429 1435 1440 1444 1448 2808 2858 2877 2893 2899 2902 2914 2926 2938 2940 2947 2951 2973 2979 2979", "structure_Å": "Al1 0.00 0.00 2.18; C2 1.46 -0.84 3.29; H3 0.95 -1.20 4.20; H4 1.90 -1.74 2.82; C5 2.56 0.16 3.65; H6 3.10 0.50 2.75; H7 2.16 1.06 4.14; H8 3.31 -0.28 4.33; C9 -1.35 -2.42 2.32; H10 -1.21 -1.62 3.07; H11 -2.43 -2.63 2.40; C12 -0.56 -3.64 2.79; H13 -0.87 -4.56 2.24; H14 0.53 -3.52 2.64; H15 -0.73 -3.88 3.85; C16 -1.38 1.07 3.20; H17 -1.64 1.96 2.59; H18 -0.76 1.47 4.03; C19 -2.65 0.43 3.76; H20 -3.28 0.01 2.95; H21 -3.27 1.15 4.31; H22 -2.42 -0.40 4.44; Al(s) 1.45 -1.17 -0.09; Al(s) -1.64 0.66 -0.10; Al(s) 1.00 1.56 0.24; Al(s) -1.14 -1.99 0.31"}}, "notes": ["Al(C2H5)3* has no energy, as it relaxed to Al(C2H5)2* + C2H5*."], "run_times": ["a search for a fragment's poses with the learned potential PET-MAD (112 atoms): 1,895 s on 16 vCPUs (AMD EPYC).", "a search for a step's saddles with the learned potential PET-MAD (112 atoms): 1,489 s on 16 vCPUs (Intel Xeon).", "rev-vdW-DF2 search for a saddle and its ends in our DFT code, with the learned potential PET-MAD choosing the steps (112 atoms): 1,371 s on 16 vCPUs (Intel Xeon).", "rev-vdW-DF2 relaxation of a slab in our DFT code (90 atoms): 31 s on 16 vCPUs (AMD EPYC).", "rev-vdW-DF2 single point on a slab in our DFT code, with a search for lower electronic states, 3 runs (90 to 112 atoms): 22 to 587 s each on 16 vCPUs (AMD EPYC, Intel Xeon).", "r²SCAN+rVV10 single point on a slab in our DFT code, with a search for lower electronic states, 2 runs (90 to 112 atoms): 209 to 233 s each on 16 vCPUs (Intel Xeon).", "optB88-vdW single point on a slab in our DFT code, with a search for lower electronic states, 2 runs (90 to 112 atoms): 89 to 123 s each on 16 vCPUs (Intel Xeon).", "RPBE single point on a slab in our DFT code, with a search for lower electronic states, 2 runs (90 to 112 atoms): 59 to 205 s each on 16 vCPUs (AMD EPYC, Intel Xeon).", "searches for saddles and their ends with a learned potential, and not DFT (112 atoms): 22 s on one shared H100.", "rev-vdW-DF2 force constants of an adsorbate by finite differences in our DFT code, 4 runs (112 atoms): 774 to 1,560 s each on 16 vCPUs (AMD EPYC, Intel Xeon)."]}